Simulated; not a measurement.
{"formula": "NbOF3", "space_group": "P-42_1m", "property": "orbital make-up of the electronic states", "method": {"name": "r²SCAN+rVV10, with Löwdin's projections of the states", "program": "our DFT code", "known_error": "In our tests on 61 crystals, our DFT code and VASP agreed within 0.05 eV on a centre and 1 point on a share nine times in ten, but another choice of orbitals often changes a share by 10 to 60% of itself, and typically moves a centre by 0.1 eV, or by 0.3 for an early metal's d and 0.7 for a metal's p."}, "notes": ["Our DFT code projects the states on free atoms' orbitals, made orthogonal by Löwdin's method, and our own script averages over energy, so counts and shares are approximate.", "A shell's centre is the mean energy of the middle 80% of its filled states, over all its element's atoms, and its marks are the means around their 10% and 90% points. Its count includes its share of the bonds, so a formally empty shell has one too.", "What a shell has below the lowest energy that is counted, as in the 2s bands of N, O and F, is left out, so its count can be short.", "Energies are from the valence-band top, and states are counted down to −12 eV. A shell may have gaps between its marks, so its centre is a mean and needn't be a level. Weight in a distant band can pull a mark far out, and the centre too.", "The shares of the highest filled and the lowest empty state are means over any states that are degenerate with them. Those within 0.3 eV can differ, since a flatter band nearby can outweigh that state.", "The rest of the states lies in shells that aren't named, such as most elements' outer s, or in no orbital, as between the atoms. Most metals' empty p shells aren't projected on, so their neighbours' counts and shares take in part of that weight.", "The remaining notes are on the crystal's structure and ground state.", "In a wide-gap oxide of Ti, V, Nb, Ta, Mo or W, the gap in r²SCAN+rVV10 is typically 0 to 15% below the measured edge of absorption, by our tests."], "structure": {"cell": {"a": 8.292, "c": 3.85}, "sites": [["Nb", "4e", 0.1462, 0.6462, 0.2062], ["O", "4e", 0.1284, 0.6284, 0.7421], ["F", "4e", 0.3961, 0.8961, 0.7545], ["F", "8f", 0.1341, 0.1221, 0.7513]], "relaxed_in": "r²SCAN+rVV10", "starting_structure": "a calculated one from the Open Quantum Materials Database"}, "values": {"filled_shells": {"Nb 4d": {"electrons_per_atom": 2.3, "centre_eV": -3.45, "lower_mark_eV": -4.7, "upper_mark_eV": -1.0}, "O 2p": {"electrons_per_atom": 4.7, "centre_eV": -1.1, "lower_mark_eV": -3.9, "upper_mark_eV": -0.2}, "F 2p": {"electrons_per_atom": 5.5, "centre_eV": -2.73, "lower_mark_eV": -4.4, "upper_mark_eV": -1.4}}, "shares_within_0.3_eV_of_the_valence_band_top_percent": {"O 2p": 74, "F 2p": 19, "Nb 4d": 5, "the rest": 2}, "shares_within_0.3_eV_of_the_conduction_band_bottom_percent": {"Nb 4d": 80, "F 2p": 13, "O 2p": 6, "the rest": 2}, "shares_of_the_highest_filled_state_percent": {"O 2p": 90, "F 2p": 4, "Nb 4d": 3, "the rest": 3}, "shares_of_the_lowest_empty_state_percent": {"Nb 4d": 82, "F 2p": 12, "O 2p": 5, "the rest": 1}}, "ground_state": {"method": "r²SCAN+rVV10", "program": "our DFT code", "energy_above_hull_meV_per_atom": 61, "magnetic_order": "none"}, "notes_on_the_results": {"notes": ["The remaining notes are on the crystal's structure and ground state.", "The crystal lies 61 meV per atom above another structure of this formula, one from our own calculations in space group Cmcm."]}, "run_times": {"this_property": ["Our DFT code, r²SCAN+rVV10 single point with density of states (20 atoms, 63 k-points, 735-point k-mesh for the density of states): 32 s on 16 vCPUs (Intel Xeon)."]}}